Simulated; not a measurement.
{"title": "Diffusion of Os through hexagonal VN, by V vacancies", "series": ["Guests in hexagonal VN, on the V site", "Os in conducting nitrides, on a metal's site"], "method": "Plane-wave PAW DFT in our DFT code, in a neutral periodic cell of the ideal crystal, of fixed size, at 0 K, with no zero-point energy or spin–orbit coupling. The learned potential PET-OMat-S 1.0 proposed starting structures, and gives none of the values. r²SCAN relaxed them with quicker settings: a 2×2×2 k-mesh, a smearing of 0.2 eV, coarser grids, larger cores for a host's late metals, and plane waves that fade out around 390 eV. r²SCAN's energies are single points at those structures, on a 6×6×6 mesh (interpolated from a coarser one) with that cutoff at 570 eV and a search for lower electronic and magnetic states, and are extrapolated from a smearing of 0.1 eV to none. PBEsol, RPBE and optB86b-vdW gave single points on the coarse mesh, with spin only where r²SCAN has moments and with those structures stretched to each one's own lattice, and take r²SCAN's correction for the mesh.", "search": "The potential found 9 forms and tried 28 paths between them. r²SCAN then made 8 relaxations, screened the saddles that could matter by single points, and made 5 climbing-image elastic bands, from bent starts. No saddle's vibrations were calculated. The search allows one vacancy, within 4.8 Å of the guest, and at most one host atom on a wrong site, so it leaves out clusters of vacancies. This is diffusion through the perfect lattice, while in a real film grain boundaries are often much faster.", "definitions": "The migration barrier is the highest saddle of the lowest path found on which the guest can travel without end, over the defect's lowest form. The pair has to travel as a whole, so the vacancy must also get round the guest, or leave it and come back. A binding energy is positive where the two attract. The activation energies are the highest saddle over the lone guest on its site, with and without the cost of making the vacancy, and hold at low temperature while few guests are paired. But where a vacancy costs less than the binding energy, most guests on these sites are paired in equilibrium, so the one with equilibrium vacancies counts from the pair, and equals the migration barrier. Clusters aren't allowed for. A guest that prefers another sort of site has to pay that difference too. A removed host atom goes to a reservoir at either of two limits. Each is where the host meets that pure element (body-centred cubic V; N₂ gas) or, if that comes first, where the other element's vacancies cost nothing. Each method has its own limits, which are named as in r²SCAN. These are outer bounds, which ignore antisites, the host's other compounds and any that the guest would form. A relaxation volume is by how much the defect would swell the crystal at a fixed shape (which the bulk modulus also assumes), and directions are on the conventional cell's three axes.", "known_errors": "Against measurements, the main method's activation energies with equilibrium vacancies, taken at a pure element's chemical potential or midway between the two and not at these records' narrower limits, were 51% off on average (2.25 eV, and at worst 101% too high, for Mo in MoSi₂) for 10 cases in TiC, ZrC, NbC, NiAl, MoSi₂, TiSi₂, CoSi₂ and TiN, and 9 were too high. That misses our mark for the values. The other functionals erred alike. The cell's size and the search's limits explain a part. The rest, which wasn't tested, is probably that real samples are off stoichiometry, and diffuse by clusters of defects or along boundaries. So diffusion in a real film may be many decades faster. The barrier wasn't checked apart from the other terms. In tests, a final mesh 1.6 times as dense moved 9 barriers by 0.01 eV on average (0.4% of their size, and 0.03 eV at most), and 21 vacancies' formation energies by 0.03 eV on average (1.4% of their size, and 0.13 eV at most). Cells of twice the size moved 14 barriers by 0.09 eV on average (3.0% of their size, and 0.39 eV at most), and 12 vacancies' formation energies by 0.07 eV on average (2.3% of their size, and 0.29 eV at most). VASP in our DFT code's place moved 7 barriers by 0.01 eV on average (0.3% of their size, and 0.02 eV at most), and 4 vacancies' formation energies by 0.01 eV on average (0.3% of their size, and 0.02 eV at most). The search can miss a lower path or form. Of 53 routes that a test searched again, twice as hard and with other potentials, 4 ended with a saddle or a resting form over 0.1 eV lower, and 2 with one that much higher, by up to 23% of the barrier. Binding energies are less sure in proportion. The denser mesh moved 7 of them by 0.03 eV on average (9% of their size, and 0.06 eV at most), and the larger cells moved 10 by 0.04 eV (10%, and 0.14 eV at most).", "host": {"name": "hexagonal VN", "structure": "WC type", "space_group": "P-6m2 (187)", "r²SCAN lattice constants, Å": [2.728, 2.728, 2.633], "r²SCAN bulk modulus, GPa": 359, "supercell": "128 sites, at least 10.53 Å from their images", "formation energy, eV per atom": {"r²SCAN": -1.35, "PBEsol": -1.38, "RPBE": -0.97, "optB86b-vdW": -1.37}, "r²SCAN mean Bader charges, e": {"V": 1.49, "N": -1.49}, "r²SCAN chemical potentials, in eV from the pure elements'": {"V-rich": {"V": 0.0, "N": -2.71}, "N-rich": {"V": -2.71, "N": 0.0}}}, "values": {"migration barrier, eV": {"r²SCAN": 3.0, "PBEsol": 3.13, "RPBE": 2.81, "optB86b-vdW": 3.0}, "vacancy's formation energy, eV": {"against pure V": {"r²SCAN": 4.66, "PBEsol": 4.79, "RPBE": 4.03, "optB86b-vdW": 4.69}, "V-rich": {"r²SCAN": 4.66, "PBEsol": 4.79, "RPBE": 4.03, "optB86b-vdW": 4.69}, "N-rich": {"r²SCAN": 1.95, "PBEsol": 2.04, "RPBE": 2.08, "optB86b-vdW": 1.96}}, "activation energy with equilibrium vacancies, eV": {"V-rich": {"r²SCAN": 6.95, "PBEsol": 7.34, "RPBE": 6.27, "optB86b-vdW": 7.12}, "N-rich": {"r²SCAN": 4.24, "PBEsol": 4.58, "RPBE": 4.32, "optB86b-vdW": 4.38}}, "binding energy of the lowest pair, eV": {"r²SCAN": 0.71, "PBEsol": 0.58, "RPBE": 0.57, "optB86b-vdW": 0.58}, "activation energy at a fixed concentration of vacancies, eV": {"r²SCAN": 2.29, "PBEsol": 2.54, "RPBE": 2.24, "optB86b-vdW": 2.43}, "r²SCAN binding energy of a pair 4.72 Å apart, partly with the quicker settings, eV": 0.01, "the path's highest hop that moves the guest": {"in which": "the guest moves 1.25 Å", "its top over the lowest pair, eV": {"r²SCAN": 2.31, "PBEsol": 2.12, "RPBE": 1.88, "optB86b-vdW": 2.05}}, "directions": "That barrier is for travel along [0 0 1] or any equivalent. A vacancy that goes further than 4.8 Å from the guest wasn't tried, and might open more directions at that barrier.", "migration barrier in all three dimensions (an upper bound), eV": {"r²SCAN": 4.13, "PBEsol": 4.13, "RPBE": 3.77, "optB86b-vdW": 3.96}, "agreement": "r²SCAN, PBEsol, RPBE and optB86b-vdW put the migration barrier from 2.81 to 3.13 eV, a spread of 11% of r²SCAN's value."}, "rates": {"about": "Each is log₁₀ of a rate in s⁻¹, as ν exp(−E/kT) with that functional's energy. ν is 6.4 THz, the frequency in a sine-shaped well of the limiting hop's r²SCAN height, length and mass. That leaves out the entropy and the number of equivalent hops, which can add two or more decades, and an error of 0.1 eV is 0.75 decades at 400 °C.", "one pair's passages over the highest saddle": {"100 °C": {"r²SCAN": -27.7, "PBEsol": -29.4, "RPBE": -25.2, "optB86b-vdW": -27.8}, "400 °C": {"r²SCAN": -9.7, "PBEsol": -10.6, "RPBE": -8.2, "optB86b-vdW": -9.7}, "800 °C": {"r²SCAN": -1.3, "PBEsol": -1.9, "RPBE": -0.4, "optB86b-vdW": -1.3}}}, "the lowest form, in r²SCAN": {"form": "The guest is on a site of V, 0.06 Å from its centre. Empty site: V (2.6 Å from the guest).", "guest's nearest atoms' distances, Å": {"N": [2.04, 2.04, 2.04, 2.11, 2.11, 2.11]}, "guest's Bader charge, e": 1.12, "guest's Bader volume, Å³": 12.4, "guest's moment, μB": 0.02, "relaxation volume, Å³": 0.4, "atoms around the guest (x y z from it, Å)": "N 1.43 -0.83 1.20; N -1.44 -0.83 1.20; N 0.00 1.66 1.20; N 0.00 1.59 -1.38; N -1.38 -0.80 -1.38; N 1.38 -0.80 -1.39; V 0.00 0.00 -2.74; V 2.74 -0.01 -0.06; V 1.36 2.38 -0.06; V -1.36 2.38 -0.06; V 1.38 -2.37 -0.06; V -1.38 -2.37 -0.06; V -2.74 -0.01 -0.06; N 2.72 1.57 1.26; N -2.72 1.57 1.26; N 0.00 -3.14 1.26; N 2.73 1.58 -1.38; N 0.00 -3.15 -1.38; N -2.73 1.58 -1.38"}, "the highest saddle, in r²SCAN": {"on a hop in which": "an atom of V moves 2.43 Å", "that atom's nearest atoms' distances, Å": {"N": [1.8, 1.8, 1.81]}, "guest's nearest atoms' distances, Å": {"N": [2.02, 2.07, 2.08, 2.08, 2.09, 2.09]}, "guest's Bader charge, e": 1.07, "guest's Bader volume, Å³": 12.4, "guest's moment, μB": 0.0, "relaxation volume, Å³": 5.2, "atoms around the guest (x y z from it, Å)": "N 1.21 -0.88 1.36; N 1.34 -0.79 -1.37; N -1.39 -0.80 -1.32; N 0.02 1.61 -1.31; N -1.39 -0.80 1.34; N 0.02 1.61 1.33; V 0.01 0.00 -2.66; V 0.01 -0.01 2.69; V -2.72 0.01 0.01; V -1.36 -2.37 0.01; V 1.38 -2.36 0.01; V -1.35 2.38 0.01; V 1.39 2.39 0.00; V 2.76 0.01 1.23; N -2.72 1.58 -1.31; N 0.01 -3.15 -1.30; N -2.72 1.59 1.33; N 0.01 -3.16 1.33; N 2.74 1.65 -1.38"}, "path": {"about": "Energies here are r²SCAN's with the quicker settings, over form A, which is the lowest with the final ones. These hops can be repeated without end, and each round advances the guest by 2.63 Å along [0 0 1] on average.", "forms": {"A": {"energy, eV": 0.0, "form": "The guest is on a site of V, 0.06 Å from its centre. Empty site: V (2.6 Å from the guest)."}, "B": {"energy, eV": 1.61, "form": "The guest lies off the sites, 1.32 Å from the nearest. Empty sites: V (1.3 Å from the guest), V (1.3 Å from the guest)."}, "C": {"energy, eV": 0.57, "form": "The guest is on a site of V, 0.01 Å from its centre. Empty site: V (3.8 Å from the guest)."}, "D": {"energy, eV": 0.43, "form": "The guest is on a site of V, 0.0 Å from its centre. Empty site: V (2.7 Å from the guest)."}}, "hops": [{"from": "A", "to": "B", "in which": "the guest moves 1.25 Å", "top, eV": 2.3}, {"from": "B", "to": "A", "in which": "the guest moves 1.25 Å", "top, eV": 2.3}, {"from": "A", "to": "C", "in which": "an atom of V moves 2.69 Å", "top, eV": 2.82}, {"from": "C", "to": "D", "in which": "an atom of V moves 2.43 Å", "top, eV": 2.95}, {"from": "D", "to": "C", "in which": "an atom of V moves 2.43 Å", "top, eV": 2.95}, {"from": "C", "to": "A", "in which": "an atom of V moves 2.69 Å", "top, eV": 2.82}]}, "run_times": ["r²SCAN relaxation of the perfect supercell, in our DFT code (128 atoms): 50 s on 16 vCPUs (AMD EPYC).", "r²SCAN single points at the full cutoff, on the fine mesh with a search for lower electronic states, and on the coarse mesh, in our DFT code, 8 runs (127 to 128 atoms): 36 to 105 s each on one H100.", "single points in PBEsol, RPBE, optB86b-vdW, in our DFT code, 4 runs (127 to 128 atoms): 11 to 180 s each on one H100.", "relaxations of a reference crystal or molecule in each functional, in our DFT code, 8 runs (1 to 2 atoms): 5 to 28 s each on 8 vCPUs (AMD EPYC, AMD EPYC 9755).", "a search for forms and paths with the learned potential PET-OMat-S 1.0, which only proposes structures (127 atoms): 241 s on 8 vCPUs (Intel Xeon).", "a stretch of the search for the lowest path, which is many r²SCAN relaxations and elastic bands, in our DFT code (127 atoms): 363 s on one H100.", "a search for single sites' forms with the learned potential PET-OMat-S 1.0, which only proposes structures, 2 runs (127 to 128 atoms): 61 to 734 s each on 4 vCPUs (AMD EPYC).", "r²SCAN relaxations of one site, in our DFT code, 2 runs (127 to 128 atoms): 66 to 212 s each on 8 vCPUs (AMD EPYC, AMD EPYC 9755)."]}